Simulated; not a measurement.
{"formula": "ScHf2Sb", "space_group": "Cmcm", "property": "orbital make-up of the electronic states", "method": {"name": "r²SCAN, with Löwdin's projections of the states", "program": "our DFT code", "known_error": "In our tests on 61 crystals, our DFT code and VASP agreed within 0.05 eV on a centre and 1 point on a share nine times in ten, but another choice of orbitals often changes a share by 10 to 60% of itself, and typically moves a centre by 0.1 eV, or by 0.3 for an early metal's d and 0.7 for a metal's p."}, "notes": ["Our DFT code projects the states on free atoms' orbitals, made orthogonal by Löwdin's method, and our own script averages over energy, so counts and shares are approximate.", "A shell's centre is the mean energy of the middle 80% of its filled states, over all its element's atoms, and its marks are the means around their 10% and 90% points. Its count includes its share of the bonds, so a formally empty shell has one too.", "Energies are from the Fermi level, and states are counted down to −17 eV. A shell may have gaps between its marks, so its centre is a mean and needn't be a level. Weight in a distant band can pull a mark far out, and the centre too.", "Densities of states are of both spins, and are converged to about 5%, except beside narrow peaks and in dips. Those at the Fermi level are averaged over about 0.1 eV, so beside a steep edge they take in its tail.", "The rest of the states lies in shells that aren't named, such as most elements' outer s, or in no orbital, as between the atoms. Most metals' empty p shells aren't projected on, so their neighbours' counts and shares take in part of that weight.", "The d shell of Sc is wide enough to take in part of the neighbours' states, so its weight in the filled states and at the Fermi level can be too high.", "These states are calculated without spin–orbit coupling, which would split Hf 5d and Sb 5p."], "structure": {"cell": {"a": 4.237, "b": 20.394, "c": 4.251}, "sites": [["Sc", "4c", 0, 0.191, 0.25], ["Hf", "4c", 0, 0.5538, 0.25], ["Hf", "4c", 0, 0.9444, 0.25], ["Sb", "4c", 0, 0.3339, 0.25]], "relaxed_in": "r²SCAN", "starting_structure": "a calculated one from the Alexandria database"}, "values": {"filled_shells": {"Sc 3d": {"electrons_per_atom": 1.9, "centre_eV": -1.7, "lower_mark_eV": -5.4, "upper_mark_eV": -0.1}, "Hf 5d": {"electrons_per_atom": 3.1, "centre_eV": -1.8, "lower_mark_eV": -4.1, "upper_mark_eV": -0.5}, "Sb 5s": {"electrons_per_atom": 1.5, "centre_eV": -10.21, "lower_mark_eV": -10.7, "upper_mark_eV": -8.1}, "Sb 5p": {"electrons_per_atom": 3.9, "centre_eV": -3.43, "lower_mark_eV": -5.0, "upper_mark_eV": -1.8}}, "states_at_the_fermi_level_per_eV_per_atom": 0.76, "mean_states_per_eV_per_atom_in_ranges_from_the_fermi_level": {"−1.5 to 0 eV": 0.71, "−0.3 to 0 eV": 0.85, "0 to 0.3 eV": 0.66, "0 to 1.5 eV": 0.87}, "shares_at_the_fermi_level_percent": {"Hf 5d": 44, "Sc 3d": 44, "Sb 5p": 2, "the rest": 9}, "states_at_the_fermi_level_per_eV_per_atom_of_its_element": {"Sc 3d": 1.33, "Hf 5d": 0.67, "Sb 5s": 0.008, "Sb 5p": 0.075}}, "ground_state": {"method": "r²SCAN", "program": "our DFT code", "energy_above_hull_meV_per_atom": 0, "magnetic_order": "none"}, "notes_on_the_results": {"notes": ["Within 1.5 eV of the Fermi level the density of states, per eV and atom and averaged over about 0.1 eV, is highest (1.09) at −0.80 eV. It stays above half of that from −1.28 to −0.58 eV. Within 1.5 eV of the Fermi level it is lowest (0.33) at −0.40 eV."]}, "run_times": {"this_property": ["Our DFT code, r²SCAN single point with density of states (8 atoms, 648 k-points, 16×16×16 k-mesh for the density of states): 50 s on 16 vCPUs (AMD EPYC)."]}}